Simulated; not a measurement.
{"formula": "LaScIrO6", "space_group": "P-31c", "property": "magnetic ground state among collinear orders", "method": {"name": "r²SCAN", "program": "dft", "known_error": "On insulators without a U in our tests, it told rightly whether a magnet has a net moment or is an antiferromagnet in 124 of 135, missed measured ordered moments by 0.4 μB on average, and gave an order to 9 of 22 that really have none. Its competing phases and elements may have used one too. Put on one zero, their energies agreed within 0.13 meV per atom in nine of ten, but about one magnetic run in fifty ended in another state."}, "notes": ["The moments are spins alone, and a site's is that within a sphere whose radius is about 0.4 of its atom's shortest bond. That holds only a third to three quarters of a 4d or 5d ion's spin.", "The values with spin–orbit coupling rest on a further run, with no atom moved and the spins started along c. All the others leave it out.", "With spin–orbit coupling a gap in r²SCAN is usually too narrow, so it needn't be nearer the real one than the gap without.", "The magnetic orders were compared without spin–orbit coupling, which is strong on Ir, and can change which is lowest."], "caution": "Some of these results are doubtful; see the notes after them.", "structure": {"cell": {"a": 5.294, "c": 10.319}, "sites": [["La", "2b", 0, 0, 0], ["Sc", "2c", "1/3", "2/3", 0.25], ["Ir", "2d", "2/3", "1/3", 0.25], ["O", "12i", 0.0238, 0.3765, 0.6442]], "relaxed_in": "r²SCAN", "starting_structure": "a calculated one from the Alexandria database"}, "values": {"magnetic_order": "antiferromagnetic", "net_moment_μB_per_formula_unit": 0.0, "site_moments_μB": {"Ir": [1.16, -1.16], "O": [0.17, -0.17]}, "with_spin_orbit": {"sizes_of_spin_moments_μB": {"Ir": 1.09, "O": 0.16}}, "without_it_on_the_same_k_points": {"sizes_of_spin_moments_μB": {"Ir": 1.16, "O": 0.17}}, "list_of_orders": [{"order": "the ground state's order (spins opposed in 2/3 of the Ir–Ir pairs at 5.29 Å and 1/3 at 6.00 Å)", "energy_meV_per_magnetic_atom": -26}, {"order": "spins opposed in 2/3 of the Ir–Ir pairs at 5.29 Å and half at 6.00 Å", "energy_meV_per_magnetic_atom": -25}, {"order": "spins opposed in 2/3 of the Ir–Ir pairs at 5.29 Å and 2/3 at 6.00 Å", "energy_meV_per_magnetic_atom": -23}, {"order": "spins opposed in none of the Ir–Ir pairs at 5.29 Å and all at 6.00 Å", "energy_meV_per_magnetic_atom": -18.6}, {"order": "parallel spins", "energy_meV_per_magnetic_atom": 0}]}, "ground_state": {"method": "r²SCAN", "program": "dft", "energy_above_hull_meV_per_atom": 20}, "notes_on_the_results": {"notes": ["By their coarse meshes of k-points, the list's energies can be several meV off.", "The magnetic order is undecided, since the states that were compared may fill their orbitals differently. The values are for the one that ends lowest. Spins are opposed in 2/3 of the Ir–Ir pairs at 5.29 Å and in 1/3 at 6.00 Å. The spins form (100) layers 1.5 to 3.1 Å apart, two up and two down.", "This is the lowest state found from seven collinear starts. The list's distances and energies, per Ir, are from rougher runs with fewer k-points, on the structure relaxed from parallel spins. With the two compared states relaxed and with the full k-points, this state lies 26 meV per Ir below parallel spins. The list leaves out further states, from −9.4 up.", "This order drops a symmetry axis through the Ir ions, whose partly filled d level can then take a filling of its orbitals that parallel spins may have missed. So its difference from parallel spins may not be a coupling of the spins, and the order is in doubt.", "The ground state's band edges weren't searched for again with spin–orbit coupling, so its gap with that may be too wide.", "Without a U, the gap in r²SCAN of a compound with moments on an open d shell can be several times too narrow."]}}